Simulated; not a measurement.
{"formula": "Mo2B", "space_group": "I4/mcm", "property": "thermal expansion", "method": {"name": "harmonic phonons by finite displacements in r²SCAN", "program": "Our DFT code for the forces and phonopy 4.13 for the interpolation, with our own scripts for the force constants and sums", "known_error": "In our tests of r²SCAN, 11 of 136 crystals with a measured structure had an imaginary mode, and in 7 crystals whose lowest mode was at 20i to 73i cm⁻¹, VASP's lay within 9 cm⁻¹ of it."}, "notes": ["The electrons are smeared by 0.15 eV, which weakens any anomaly that comes from the Fermi surface.", "In a metal an imaginary mode can depend on the functional: in our test on a compound without moments, one of about 70i cm⁻¹ in r²SCAN was a real 75 in PBEsol.", "The k-points can move a metal's low modes far: in our tests a denser mesh raised one by half in one metal, and made a large imaginary one real in another."], "caution": "Some of these results are doubtful; see the notes after them.", "structure": {"cell": {"a": 5.539, "c": 4.749}, "sites": [["Mo", "8h", 0.1695, 0.6695, 0], ["B", "4a", 0, 0, 0.25]], "relaxed_in": "r²SCAN", "starting_structure": "a measured one from the Crystallography Open Database"}, "values": {"mean_linear_expansion_at_300_K_1e-6_per_K": null}, "ground_state": {"method": "r²SCAN", "program": "our DFT code", "energy_above_hull_meV_per_atom": 24, "magnetic_order": "none"}, "notes_on_the_results": {"notes": ["No expansion was calculated, since the quasi-harmonic approximation needs every phonon to be real.", "The imaginary modes weren't calculated again with more k-points, although too few can make one where the bands are steep.", "There are imaginary modes at 1 of the 4 wavevectors that were calculated. The lowest calculated mode is 142i cm⁻¹ at Γ. It has 51% of its kinetic energy on B and 49% on Mo. B moves furthest. So the crystal, as calculated, would distort at 0 K, unless zero-point motion prevents it. Heat can make such a structure stable, which harmonic phonons can't show.", "The remaining notes are on the crystal's structure and ground state.", "Learned potentials relaxed some other structures of this formula and put them higher, and DFT didn't calculate them, so one may still be lower."]}, "run_times": {"this_property": ["Our DFT code, r²SCAN single point, 15 runs: from 10 s (6 atoms, 1,400 k-points) to 51 s (12 atoms, 700 k-points) on 16 vCPUs, summing to 6.3 min.", "phonopy, phonon spectrum and thermal properties from given force constants (6 atoms): 2 s on 4 vCPUs (AMD EPYC).", "phonopy, phonon density of states from given force constants (6 atoms): 2 s on 4 vCPUs (AMD EPYC).", "Together these used 1.7 vCPU-hours."]}}